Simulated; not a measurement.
{"formula": "Ca3TeO6", "space_group": "P2_1/c", "property": "quasiparticle band gap", "method": {"name": "G₀W₀ from r²SCAN, without phonons or spin–orbit coupling, but for the values that name the coupling", "program": "dft", "known_error": "In our tests on 25 oxides such as SnO₂, CaO and LaAlO₃, G₀W₀ from r²SCAN missed 12 measured band gaps by 0.4 eV on average, either way, and lay 0.3 above 13 edges of absorption."}, "notes": ["For the gap with spin–orbit coupling, each band edge is moved as the coupling moves it in r²SCAN.", "Excitons absorb light below this gap: by some tens of meV in a covalent semiconductor, by up to several tenths of an eV in an oxide, and by 1 to 4 eV where molecular ions or separate groups, such as NO₂⁻ or VO₄³⁻, hold them.", "The DFT code gives the quasiparticle levels, and our own scripts extrapolate them in plane waves and k-points and interpolate them onto a denser mesh of k-points.", "Coordinates of k are in the reciprocal axes of the conventional cell."], "structure": {"cell": {"a": 5.566, "b": 5.812, "c": 9.742, "beta": 124.55}, "sites": [["Ca", "2a", 0, 0, 0], ["Ca", "4e", 0.2288, 0.0549, 0.745], ["Te", "2d", 0.5, 0, 0.5], ["O", "4e", 0.1689, 0.1784, 0.4505], ["O", "4e", 0.26, 0.7258, 0.43], ["O", "4e", 0.3885, 0.0542, 0.2752]], "relaxed_in": "r²SCAN", "starting_structure": "a calculated one from the Materials Project"}, "values": {"band_gap_eV": 6.33, "gap_type": "indirect", "valence_top_at": "zone-boundary point k = (0.5, 0, 0)", "conduction_bottom_at": "Γ", "least_direct_gap_eV": 6.64, "least_direct_gap_at": "Γ", "numerical_error_eV": 0.06, "quasiparticle_weight_at_valence_top": 0.78, "quasiparticle_weight_at_conduction_bottom": 0.83, "gap_between_the_same_states_in_r²SCAN_eV": 4.35, "gap_between_the_same_states_with_bare_exchange_eV": 14.2, "band_gap_with_spin_orbit_eV": 6.34, "least_direct_gap_with_spin_orbit_eV": 6.64}, "ground_state": {"method": "r²SCAN", "program": "dft", "energy_above_hull_meV_per_atom": 0, "band_gap_eV": 4.35, "band_gap_with_spin_orbit_eV": 4.35, "magnetic_order": "none"}, "notes_on_the_results": {"notes": ["On 24 k-points, with the screening and the empty bands cut off at 100 eV, G₀W₀'s gap is an unconverged 6.14 eV. Extrapolating the mesh, from 8 and 24 points, changes that by −0.01 eV. Extrapolating the basis, by runs with harder PAW files and cutoffs of up to 260 eV on a coarser mesh, and by a remainder that is fitted to higher cutoffs in small cells, changes it by +0.20 eV. An edge lies between the mesh's points, where the correction is interpolated. The numerical error is about ±0.06 eV, mostly from the basis.", "Spin–orbit coupling changes r²SCAN's gap by under 0.02 eV."]}, "run_times": {"this_property": ["G₀W₀@r²SCAN quasiparticle energies with their ground state, 4 runs (20 atoms): from 12 s (2 k-points, 671 bands, 100 eV screening cutoff) to 48 s (2 k-points, 1,331 bands, 165 eV screening cutoff) on 4 vCPUs (AMD EPYC), summing to 1.9 min.", "G₀W₀@r²SCAN quasiparticle energies with their ground state, 2 runs (20 atoms): 26 s (24 k-points, 671 bands, 100 eV screening cutoff) and 53 s (2 k-points, 2,553 bands, 260 eV screening cutoff) on 16 vCPUs (AMD EPYC).", "r²SCAN single point with band energies (20 atoms, 36 k-points, bands at 8 k-points): 10 s on 4 vCPUs (AMD EPYC).", "r²SCAN+SOC single point with band energies (20 atoms, 36 k-points, with a search for the band edges over many further k-points): 21 s on 16 vCPUs (AMD EPYC).", "Together these used 35 vCPU-minutes."]}}